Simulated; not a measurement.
{"formula": "Ni3Pt4Zn2", "space_group": "C2/m", "property": "orbital make-up of the electronic states", "method": {"name": "r²SCAN, with Löwdin's projections of the states", "program": "our DFT code", "known_error": "In our tests on 61 crystals, our DFT code and VASP agreed within 0.05 eV on a centre and 1 point on a share nine times in ten, but another choice of orbitals often changes a share by 10 to 60% of itself, and typically moves a centre by 0.1 eV, or by 0.3 for an early metal's d and 0.7 for a metal's p."}, "notes": ["Our DFT code projects the states on free atoms' orbitals, made orthogonal by Löwdin's method, and our own script averages over energy, so counts and shares are approximate.", "A shell's centre is the mean energy of the middle 80% of its filled states, over all its element's atoms, and its marks are the means around their 10% and 90% points. Its count includes its share of the bonds, so a formally empty shell has one too.", "In our tests against measurement (in arXiv:1505.05245 and arXiv:2007.11150), r²SCAN put the d states of Zn and Cd 1.6 to 3.2 eV too high.", "Energies are from the Fermi level, and states are counted down to −12 eV, or −17 for Zn 3d. A shell may have gaps between its marks, so its centre is a mean and needn't be a level. Weight in a distant band can pull a mark far out, and the centre too.", "Densities of states are of both spins, and are converged to about 5%, except beside narrow peaks and in dips. Those at the Fermi level are averaged over about 0.1 eV, so beside a steep edge they take in its tail.", "The rest of the states lies in shells that aren't named, such as most elements' outer s, or in no orbital, as between the atoms. Most metals' empty p shells aren't projected on, so their neighbours' counts and shares take in part of that weight.", "These states are calculated without spin–orbit coupling, which would split Pt 5d.", "The remaining notes are on the crystal's structure and ground state.", "r²SCAN can give a metal moments that are too large, or that the real one lacks, and can choose the wrong order."], "values": {"filled_shells": {"Ni 3d": {"electrons_per_atom": 8.8, "centre_eV": -1.97, "lower_mark_eV": -4.1, "upper_mark_eV": -0.7}, "Pt 5d": {"electrons_per_atom": 9.2, "centre_eV": -3.53, "lower_mark_eV": -6.0, "upper_mark_eV": -1.1}, "Zn 3d": {"electrons_per_atom": 10.0, "centre_eV": -7.33, "lower_mark_eV": -7.6, "upper_mark_eV": -6.1}}, "states_at_the_fermi_level_per_eV_per_atom": 0.55, "mean_states_per_eV_per_atom_in_ranges_from_the_fermi_level": {"−1.5 to 0 eV": 1.31, "−0.3 to 0 eV": 0.64, "0 to 0.3 eV": 0.65, "0 to 1.5 eV": 0.47}, "shares_at_the_fermi_level_percent": {"Ni 3d": 54, "Pt 5d": 31, "the rest": 15}, "states_at_the_fermi_level_per_eV_per_atom_of_its_element": {"Ni 3d": 0.88, "Pt 5d": 0.38, "Zn 3d": 0.011}}, "structure": {"cell": {"a": 8.184, "b": 3.832, "c": 7.953, "beta": 105.45}, "sites": [["Ni", "2a", 0, 0, 0], ["Ni", "4i", 0.339, 0, 0.4512], ["Pt", "4i", 0.0107, 0, 0.3355], ["Pt", "4i", 0.3379, 0, 0.1117], ["Zn", "4i", 0.3254, 0, 0.7718]], "relaxed_in": "r²SCAN", "starting_structure": "a calculated one from the Alexandria database"}, "ground_state": {"method": "r²SCAN", "program": "our DFT code", "energy_above_hull_meV_per_atom": 46, "magnetic_order": "ferromagnetic"}, "notes_on_the_results": {"notes": ["Within 1.5 eV of the Fermi level the density of states, per eV and atom and averaged over about 0.1 eV, is highest (1.98) at −1.10 eV. Within 1.5 eV of the Fermi level it is lowest (0.24) at the upper end of that range."]}, "run_times": {"this_property": ["Our DFT code, r²SCAN single point with density of states (9 atoms, 500 k-points, 3,249-point k-mesh for the density of states, spin-polarised): 2.6 min on 16 vCPUs (AMD EPYC)."]}}